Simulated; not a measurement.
{"formula": "Sr2Pd6P3", "space_group": "P-62m", "property": "Bader charges", "method": {"name": "r²SCAN, with Bader's analysis of the density", "program": "our DFT code", "known_error": "In our tests on over 100 crystals, our DFT code's and VASP's mean charges of an element differed by 0.01 e in the median, and by about 0.3 e at most, in perchlorates, where our DFT code's match a calculation with all the electrons."}, "notes": ["A Bader charge is not an oxidation state: in a salt it's usually smaller, and in an alloy it also counts how the atoms share the space.", "Our own script averages the atoms' charges, and gives any maximum of the density on a bond between two like atoms of a non-metal or metalloid to those atoms.", "Electrons between the atoms, as in an electride, count as an atom's unless the density has a maximum there."], "values": {"mean_charges_e": {"Sr": 1.41, "Pd": -0.24, "P": -0.45}, "mean_basin_volumes_Å3": {"Sr": 16.8, "Pd": 18.7, "P": 18.0}}, "structure": {"cell": {"a": 7.333, "c": 4.289}, "sites": [["Sr", "2c", "1/3", "2/3", 0], ["Pd", "3f", 0.2123, 0, 0], ["Pd", "3g", 0.6986, 0, 0.5], ["P", "3g", 0.3592, 0, 0.5]], "relaxed_in": "r²SCAN", "starting_structure": "a calculated one from the Alexandria database"}, "ground_state": {"method": "r²SCAN", "program": "our DFT code", "energy_above_hull_meV_per_atom": 49, "magnetic_order": "none"}, "run_times": {"this_property": ["Our DFT code, r²SCAN single point with Bader charges (11 atoms, 588 k-points): 37 s on 4 vCPUs (AMD EPYC)."]}}